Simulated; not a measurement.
{"formula": "WO(PO4)", "space_group": "P2_12_12_1", "property": "magnetic ground state among collinear orders", "method": {"name": "r²SCAN+U (U = 3 eV on W)", "program": "dft", "known_error": "On oxides and halides with a U in our tests, it told rightly whether a magnet has a net moment or is an antiferromagnet in 158 of 184, missed measured ordered moments by 0.3 μB on average, and gave an order to 10 of 11 that really have none. Its competing phases and elements may have used one too. Put on one zero, their energies agreed within 0.13 meV per atom in nine of ten, but about one magnetic run in fifty ended in another state."}, "notes": ["The moments are spins alone, and a site's is that within a sphere whose radius is about 0.4 of its atom's shortest bond. That holds only a third to three quarters of a 4d or 5d ion's spin.", "A label such as O1 counts that element's sites, in the structure's order.", "The values with spin–orbit coupling rest on a further run, with no atom moved and the spins started along c. All the others leave it out.", "The gap in r²SCAN+U may be too narrow, but a U on Mo or W can also open a gap in a crystal that is really a metal.", "The magnetic orders were compared without spin–orbit coupling, which is strong on W, and can change which is lowest.", "A U can give moments to a compound with one d electron that really has none, as it does the metal SrVO₃, and VO₂, whose ions really pair.", "With a U, an order of the d orbitals can distort a crystal far more than it really does."], "caution": "Some of these results are doubtful; see the notes after them.", "values": {"magnetic_order": "ferromagnetic", "kind_of_order_is_decided_in_this_method": true, "net_moment_μB_per_formula_unit": 1.0, "magnetisation_T": 0.12, "site_moments_μB": {"W": 0.4, "O1": -0.07}, "with_spin_orbit": {"sizes_of_spin_moments_μB": {"W": 0.39}, "net_spin_moment_μB_per_formula_unit": 0.97}, "without_it_on_the_same_k_points": {"sizes_of_spin_moments_μB": {"W": 0.4}, "net_spin_moment_μB_per_formula_unit": 1.0}, "list_of_orders": [{"order": "parallel spins", "energy_meV_per_magnetic_atom": 0}, {"order": "spins opposed in none of the W–W pairs at 3.74 Å, all at 5.28 Å, half at 5.70 Å and all at 6.65 Å", "energy_meV_per_magnetic_atom": 1.3}, {"order": "spins opposed in none of the W–W pairs at 3.74 Å, none at 5.28 Å, all at 5.70 Å and none at 6.65 Å", "energy_meV_per_magnetic_atom": 1.7}, {"order": "spins opposed in half of the W–W pairs at 3.74 Å, half at 5.28 Å, none at 5.70 Å and none at 6.65 Å", "energy_meV_per_magnetic_atom": 17.6}, {"order": "spins opposed in all of the W–W pairs at 3.74 Å, none at 5.28 Å, half at 5.70 Å and all at 6.65 Å", "energy_meV_per_magnetic_atom": 34}]}, "structure": {"cell": {"a": 5.197, "b": 6.65, "c": 11.21}, "sites": [["W", "4a", 0.2484, 0.079, 0.0636], ["P", "4a", 0.2343, 0.7201, 0.8433], ["O", "4a", 0.0166, 0.2753, 0.9841], ["O", "4a", 0.0332, 0.1245, 0.6482], ["O", "4a", 0.0648, 0.429, 0.3914], ["O", "4a", 0.2014, 0.2384, 0.2133], ["O", "4a", 0.2457, 0.915, 0.914]], "relaxed_in": "r²SCAN+U (U = 3 eV on W)", "starting_structure": "a calculated one from the Materials Project"}, "ground_state": {"method": "r²SCAN+U", "program": "dft", "energy_above_hull_meV_per_atom": 0}, "notes_on_the_results": {"notes": ["By their coarse meshes of k-points, the list's energies can be several meV off.", "The crystal's relaxation began in space group Pnma with 28 atoms in the primitive cell, and didn't keep that symmetry.", "The pairs that O bridges at over 140° are W–O–W at 3.74 Å (165°).", "This is the lowest state found from 15 collinear starts. The list's distances and energies, per W, are from rougher runs with fewer k-points, on the structure relaxed from parallel spins. With the two compared states relaxed and with the full k-points, the best other state lies 1.3 meV per W higher. The list leaves out further states, from +17.7 up.", "The electrons with a U may settle in several states, and this is the lowest that a search found in this cell. The orbitals with a U have less symmetry than the starting structure, and the atoms were free to follow. A run that starts from free atoms' orbitals, with high parallel spins, ends instead in a metal. That lies 3 meV per atom above the lowest state that a search of the orbitals finds, with both on a starting guess that a learned potential had relaxed and DFT hadn't."]}}